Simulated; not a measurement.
{"formula": "GdCrI6", "space_group": "C2", "property": "band gap", "method": {"name": "HSE06, without phonons or spin–orbit coupling, but for the values that name the coupling", "program": "dft", "known_error": "In our tests on 44 magnetic insulators of 3d metals, HSE06 missed the measured gap, mostly an edge of absorption, by 0.7 eV on average, and was usually too wide."}, "notes": ["The least direct gap is taken within one spin.", "HSE06's band edges were sought on its k-mesh, at points where the ground state's bands lie at or near their edges, and where its own levels pointed to a narrower gap. So a place that symmetry doesn't fix is usually taken from those bands, and is only rough.", "That is with the moments along c, and is only an estimate, since a magnet's band edges may be other states in the two methods.", "Coordinates of k are in the reciprocal axes of the conventional cell.", "The remaining notes are on the crystal's structure and ground state.", "r²SCAN+U+rVV10 can choose the wrong magnetic order, or give one to a crystal that really has none."], "caution": "The crystal's structure or ground state is in some doubt; see the notes after the results.", "values": {"band_gap_eV": 1.87, "gap_type": "indirect", "valence_top_at": "Γ", "conduction_bottom_at": "zone-boundary point k = (0, 1, 0.5)", "least_direct_gap_eV": 2.05, "least_direct_gap_at": "near k = (0.17, 0, −0.08)", "band_gap_with_spin_orbit_eV": 1.61, "sizes_of_the_largest_moments_within_atomic_spheres_μB": {"Gd": 7.03, "Cr": 3.21}}, "structure": {"cell": {"a": 7.275, "b": 12.592, "c": 7.213, "beta": 109.33}, "sites": [["Gd", "2a", 0, 0, 0], ["Cr", "2a", 0, 0.6674, 0], ["I", "4c", 0.2338, 0.8197, 0.2469], ["I", "4c", 0.2287, 0.6695, 0.7613], ["I", "4c", 0.2303, 0.5136, 0.2438]], "relaxed_in": "r²SCAN+U+rVV10 (U = 1 eV on Cr)", "starting_structure": "a calculated one from the Open Quantum Materials Database"}, "ground_state": {"method": "r²SCAN+U+rVV10", "program": "dft", "energy_above_hull_meV_per_atom": 30, "band_gap_eV": 1.18, "band_gap_with_spin_orbit_eV": 0.92, "magnetic_order": "ferromagnetic", "kind_of_order_is_decided_in_this_method": false}, "notes_on_the_results": {"notes": ["Both edges belong to the majority spin.", "The gap with spin–orbit coupling is HSE06's, less the 0.26 eV that the coupling takes from the gap in r²SCAN+U+rVV10 on this structure.", "The remaining notes are on the crystal's structure and ground state.", "The magnetic order is undecided, since the lowest states are too close to rank with confidence.", "The gap depends on the order: in r²SCAN+U+rVV10 and on the same k-points, another state, with opposed spins and no net moment, has a gap that is 0.22 eV wider."]}, "run_times": {"this_property": ["HSE06 single point with band energies (8 atoms, 3×3×3 k-mesh, bands at 8 k-points, spin-polarised): 88 s on 16 vCPUs (Intel Xeon)."]}}